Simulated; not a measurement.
{"formula": "CsBePO4", "space_group": "Pnma", "property": "dielectric response", "method": {"name": "r²SCAN perturbation theory, at 0 K", "program": "dft", "known_error": "In our tests against measurements, in r²SCAN, electronic permittivities of main-group and closed-shell compounds were typically 4% too high (65 crystals)."}, "notes": ["The indices and the reflectance, at normal incidence, hold well below the gap and above the vibrations, and the polarisability is by Clausius and Mossotti's relation. A single permittivity is a mean over directions, and the single index and the reflectance follow from the mean electronic permittivity. The principal indices are listed lowest first, and the birefringence is their spread.", "Tensors have x along a and y in the plane of a and b, and a Born tensor is that of the atom at its site's listed position, with a row for each direction of the field. An element's sites are numbered in the structure's order.", "The listed frequencies are harmonic, at Γ and transverse, with each degenerate set given once, and a negative one is imaginary. Stability away from Γ wasn't calculated.", "The remaining notes are on the crystal's structure and ground state.", "The gap in r²SCAN is typically 20 to 30% too narrow, by our tests."], "caution": "Some of these results are doubtful; see the notes after them.", "values": {"static_permittivity": null, "electronic_permittivity": 2.6, "ionic_permittivity": null, "refractive_index": 1.61, "principal_refractive_indices": [1.612, 1.613, 1.616], "birefringence": 0.004, "reflectance_below_the_gap": 0.055, "electronic_polarisability_Å3_per_formula_unit": 8.26, "static_permittivity_tensor": null, "electronic_permittivity_tensor": [[2.61, 0, 0], [0, 2.6, 0], [0, 0, 2.6]], "born_charges_e": [{"site": "Cs", "mean": 1.38, "tensor": [[1.43, 0, -0.01], [0, 1.39, 0], [0.01, 0, 1.32]]}, {"site": "Be", "mean": 2.17, "tensor": [[2.09, 0, 0.22], [0, 2.22, 0], [0.04, 0, 2.21]]}, {"site": "P", "mean": 3.49, "tensor": [[3.48, 0, 0.25], [0, 3.48, 0], [0.05, 0, 3.5]]}, {"site": "O1", "mean": -1.75, "tensor": [[-2.77, 0, 0.07], [0, -1.28, 0], [0.08, 0, -1.19]]}, {"site": "O2", "mean": -1.78, "tensor": [[-1.48, 0, -0.81], [0, -1.26, 0], [-0.7, 0, -2.6]]}, {"site": "O3", "mean": -1.75, "tensor": [[-1.37, 0.11, 0.04], [0.13, -2.27, -0.6], [0.06, -0.6, -1.62]]}], "infrared_active_frequencies_cm-1": [-13, 64, 78, 95, 99, 103, 148, 184, 230, 268, 279, 372, 399, 412, 489, 495, 495, 612, 615, 683, 694, 701, 710, 719, 1034, 1051, 1073, 1098, 1104, 1200, 1205], "permittivity_that_each_adds": null, "other_optical_frequencies_cm-1": [12, 53, 61, 64, 67, 69, 70, 73, 78, 80, 81, 109, 144, 159, 164, 192, 214, 239, 255, 261, 283, 323, 395, 408, 421, 430, 460, 472, 476, 478, 494, 498, 501, 545, 665, 691, 710, 715, 716, 781, 797, 1035, 1036, 1036, 1042, 1069, 1092, 1114, 1114, 1196], "highest_polar_longitudinal_frequency_cm-1": 1241}, "structure": {"cell": {"a": 8.682, "b": 5.152, "c": 8.885}, "sites": [["Cs", "4c", 0.0069, 0.25, 0.1992], ["Be", "4c", 0.3243, 0.25, 0.911], ["P", "4c", 0.1841, 0.25, 0.583], ["O", "4c", 0.0093, 0.25, 0.5972], ["O", "4c", 0.2572, 0.25, 0.7394], ["O", "8d", 0.2394, 0.0077, 0.4973]], "relaxed_in": "r²SCAN", "starting_structure": "a measured one from the Crystallography Open Database"}, "ground_state": {"method": "r²SCAN", "program": "dft", "energy_above_hull_meV_per_atom": 0, "magnetic_order": "none"}, "notes_on_the_results": {"notes": ["The static permittivity is too unsure to count as a result. A polar vibration, at 13i cm⁻¹, is too near zero to tell whether the crystal would distort, since for such a vibration a real frequency under 32 cm⁻¹ can't be told from an imaginary one. From the electrons and the real vibrations alone, the static permittivity would be 6.44 along a, 6.36 along b and 6.45 along c, with a mean of 6.42.", "The lowest optical vibration's kinetic energy is 99% O, and the highest one's 69% O and 31% P.", "By site, the lowest vibration's kinetic energy is 59% O3 and 39% O2.", "The structure's symmetry forbids piezoelectricity."]}, "run_times": {"this_property": ["r²SCAN DFPT Γ-point phonons, permittivity and Born charges with their ground state (28 atoms, 24 k-points, further k-points of its own for the field's response): 50 s on 16 vCPUs (AMD EPYC)."]}}